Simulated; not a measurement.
{"title": "On ScF₃(100) at its fivefold site, one Sc atom takes 3 tfac in exchange for the surface's halide", "sort": "ligand exchange", "process": "A model of a step in thermal atomic layer etching. Materials and reagents are varied systematically, so this pair needn't be a known or workable etch.", "surface": "ScF₃(100) at its fivefold site. The reacting atom is one of the top Sc atoms, chosen for its low coordination. It starts with 5 F as neighbours, of which no F is terminal.", "notation": "Each energy is that of its equation's right side less the left, so it's negative where energy is released. What isn't in square brackets is a gas. tfac is trifluoroacetylacetonate.", "series": [{"series": "On fluorides and fluorinated surfaces, a metal atom takes 3 tfac in exchange for the surface's halide", "what_changes": "the surface", "here": "ScF₃(100) at its fivefold site"}, {"series": "On ScF₃(100) at its fivefold site, one Sc atom takes 3 of an anionic ligand in exchange for the surface's halide", "what_changes": "the ligand", "here": "tfac"}, {"series": "On ScF₃(100) at its fivefold site, one Sc atom takes one tfac after another", "what_changes": "their number", "here": 3}, {"series": "On fluorides and fluorinated surfaces, a metal atom takes as many tfac as its valence", "what_changes": "the surface", "here": "ScF₃(100) at its fivefold site"}], "method": {"slab": "The slab was cut from the crystal, at r²SCAN+rVV10's lattice, as a stoichiometric and nonpolar one whose ending the learned potential PET-MAD chose. Both its sides were relaxed in r²SCAN+rVV10 before its lowest atoms were held. For this record DFT relaxed all but the 35 held atoms of the slab's 120 (Sc₃₀F₉₀), in a periodic cell of 12.72 by 12.72 Å at 90° (1.62 nm²) that is 32.5 Å high.", "dft": "Plane-wave PAW DFT in our DFT code, with a cutoff of 570 eV (around which the plane waves fade out), the Γ point alone, Gaussian smearing of 0.02 eV and a dipole correction. Each gas is one molecule in a box, at the same cutoff. Structures were converged on r²SCAN+rVV10's own forces, to 0.03 eV/Å unless a doubt says otherwise, by our optimiser, in which a learned potential only chooses the next point. Each energy is then a single point with a search for lower electronic states, magnetic ones included. The values in HSE06-D3(BJ), rev-vdW-DF2, RPBE and ωB97M-V are such single points on r²SCAN+rVV10's structures, and not those methods' own minima or saddles. RPBE has no dispersion term, so can put a state that dispersion binds, as it does a large adsorbed molecule, far too high.", "search": "Each changed surface was searched with the potential PET-MAD-S 1.6, learned from r²SCAN without spin, with D3(BJ) added, in 432 to 768 relaxations from random starts, short hot dynamics, ligands placed anew and hops of anions. Only forms in which every ligand is whole and bonded to the reacting atom, and no other metal atom has moved by over 1.6 Å, were counted. Those counts include a deeper search, from new starts and with more moves of anions, for the surface with 2 tfac on its Sc atom and 2 F fewer, the surface with 3 tfac on its Sc atom and 3 F fewer and the surface without its Sc atom and 3 F. The vacancy was also searched without the limit on moves. More starts were then made from these states' forms and their relatives' (with other ligands, or more or fewer, on this slab or a like one), and most were first relaxed and ranked with a second learned potential. Such a start led DFT to the given form of [the surface with 2 tfac on its Sc atom and 2 F fewer], [the surface without its Sc atom and 3 F] and [the surface without its Sc atom and 3 F, with its other metal atoms free to change sites]. This record's counts and times leave out that ranking, and the starts that weren't kept. Molecules' shapes and spins were searched with the learned potential OrbMol-v2. DFT relaxed the lowest one or few of each, and its own lowest is given. A lower form may exist.", "crystal": "The bulk crystal is ScF₃ in the space group Pm-3m, relaxed in r²SCAN+rVV10, with a 5×5×5 mesh of k-points."}, "known_errors": ["This sort missed our check against the temperatures at which chlorosilanes and TiCl₄ begin to etch fluoride powders, which tests only an order. Over 17 cases, the energy of an atom's whole removal from one flat face in r²SCAN+rVV10 put 28 of 38 like pairs (74%) in the measured order, where the mark was 75% and chance gives 50%. Those cases rest on seven slabs, and no other ligand or sort of surface was tested.", "A search with twice the effort and another seed led DFT to a form of one of the changed surfaces over 0.1 eV lower in 11 of 46 repeated cases (by up to 1.33 eV). Those repeats were made without any deeper search. On halides, slabs with 1.5 to 2.1 times the atoms changed 12 cases' energies by 0.076 eV on average (2.1% of their mean size), and by at most 0.22. VASP, on the same structures and where it found the same total moments, changed 26 cases' energies by 0.035 eV on average (1.3% of their mean size), and by at most 0.18. A finer k-mesh changed 24 cases' energies by 0.007 eV on average (0.2% of their mean size), and by at most 0.08.", "With two or more ligands on the atom, one search alone can miss a far lower form. ", "Molecules and crystals passed our check of the changes between like cases, against measured or tabulated enthalpies, which include the vibrations that these energies lack. r²SCAN+rVV10's mean errors, with their shares of the enthalpies' mean size, were 0.17 eV (5%) for 19 sublimations of halides, 0.10 eV (9%) for 13 gaseous dimers and adducts, 0.31 eV (33%) for 9 gas reactions that each exchange two to four F for Cl (half of it from InF₃ alone) and 0.33 eV (35%) for 4 reactions that form gaseous acetylacetonates. In the first two groups its values mostly lie above the enthalpies. On r²SCAN+rVV10's structures the four shares were 4, 8, 50 and 52% in HSE06-D3(BJ); 11, 10, 39 and 46% in rev-vdW-DF2; 43, 42, 41 and 53% in RPBE; 4, 5, 35 and 24% in ωB97M-V.", "Energies are electronic ones, extrapolated to no smearing, with no zero-point, thermal or entropy terms and no spin–orbit coupling. They hold for this slab and coverage, and the slab's size wasn't varied for this case.", "These are differences between minima. No barrier was calculated, nor any decomposition of the ligands, and each gas is the one written molecule, though some would condense or form larger ones."], "doubts": ["Some of these results are doubtful; see the notes after them."], "values": [{"quantity": "energy to take up the last ligand from its acid", "definition": "[the surface with 2 tfac on its Sc atom and 2 F fewer] + Htfac → [the surface with 3 tfac on its Sc atom and 3 F fewer] + HF", "eV": {"r²SCAN+rVV10": 0.84, "HSE06-D3(BJ)": 1.04, "rev-vdW-DF2": 1.01, "RPBE": 1.73, "ωB97M-V": 0.86}, "agreement": "The 4 methods with dispersion agree on the sign, and span 0.20 eV, or 24% of r²SCAN+rVV10's value. RPBE, without dispersion, has the same sign as r²SCAN+rVV10."}, {"quantity": "energy for the atom to leave with its ligands", "definition": "[the surface with 3 tfac on its Sc atom and 3 F fewer] → [the surface without its Sc atom and 3 F] + Sc(tfac)₃", "eV": {"r²SCAN+rVV10": 3.45, "HSE06-D3(BJ)": 3.35, "rev-vdW-DF2": 2.81, "RPBE": 0.34, "ωB97M-V": 3.46}, "agreement": "The 4 methods with dispersion agree on the sign, and span 0.65 eV, or 19% of r²SCAN+rVV10's value. RPBE, without dispersion, has the same sign as r²SCAN+rVV10."}, {"quantity": "energy for the atom to leave as its plain halide", "definition": "[the starting surface] → [the surface without its Sc atom and 3 F] + ScF₃", "eV": {"r²SCAN+rVV10": 5.04, "HSE06-D3(BJ)": 5.53, "rev-vdW-DF2": 4.78, "RPBE": 4.57, "ωB97M-V": 5.09}, "agreement": "The 4 methods with dispersion agree on the sign, and span 0.75 eV, or 15% of r²SCAN+rVV10's value. RPBE, without dispersion, has the same sign as r²SCAN+rVV10."}, {"quantity": "energy of the whole removal from this site", "definition": "[the starting surface] + 3 Htfac → [the surface without its Sc atom and 3 F] + Sc(tfac)₃ + 3 HF", "eV": {"r²SCAN+rVV10": 3.6, "HSE06-D3(BJ)": 4.05, "rev-vdW-DF2": 3.66, "RPBE": 4.08, "ωB97M-V": 3.41}, "agreement": "The 4 methods with dispersion agree on the sign, and span 0.64 eV, or 18% of r²SCAN+rVV10's value. RPBE, without dispersion, has the same sign as r²SCAN+rVV10."}, {"quantity": "energy of the vacancy's healing", "definition": "[the surface without its Sc atom and 3 F] → [the surface without its Sc atom and 3 F, with its other metal atoms free to change sites]", "eV": {"r²SCAN+rVV10": -0.47, "HSE06-D3(BJ)": -0.46, "rev-vdW-DF2": -0.44, "ωB97M-V": -0.5}}, {"quantity": "energy of the whole removal from the bulk crystal", "definition": "[one Sc atom's share of the bulk crystal] + 3 Htfac → Sc(tfac)₃ + 3 HF", "eV": {"r²SCAN+rVV10": 2.33, "HSE06-D3(BJ)": 2.21, "rev-vdW-DF2": 2.15, "RPBE": 1.99, "ωB97M-V": 2.11}, "agreement": "The 4 methods with dispersion agree on the sign, and span 0.22 eV, or 9% of r²SCAN+rVV10's value. RPBE, without dispersion, has the same sign as r²SCAN+rVV10."}], "notes": ["In the search for the surface with 2 tfac on its Sc atom and 2 F fewer, the learned potential met a form 1.29 eV below the given one, in which a ligand was no longer bonded to the reacting atom, and which DFT didn't calculate. That form was passed over, so the state may be metastable.", "In the search for the surface with 3 tfac on its Sc atom and 3 F fewer, the learned potential met a form 2.74 eV below its own lowest, in which a ligand was no longer bonded to the reacting atom, and which DFT didn't calculate. That form was passed over, so the state may be metastable.", "With 3 tfac, the Sc atom has moved 2.8 Å from its site, and is already partly removed.", "The energies of leaving and removal are to the vacancy at the atom's own site. Adding the energy of healing gives them once its neighbours have moved. The healed form includes a wider rearrangement of the slab."], "states": {"about": "All of these are r²SCAN+rVV10's, unless a key names another method. An atom's number is its place in the cell, and a bonded neighbour is any atom within about 1.3 times the sum of the covalent radii. A slab's gap and edges are those of the whole thin slab at its k-points, surface states and underside included, so they aren't the material's own. Where a molecule has no bound empty level, its LUMO is a state of its box. The dipole is the whole cell's, and is positive where its positive end is on top. Numbers differ from state to state. Positions are those of the reacting atom, its ligands and their bonded neighbours, or of the atoms around a vacancy, with the vacuum along +z.", "each": [{"state": "the starting surface", "formula": "Sc₃₀F₉₀", "bonded_neighbours_Å": {"Sc23": "F70 1.92, F97 1.98, F98 1.99, F99 1.99, F92 1.99"}, "bonds_that_tie_it_to_the_surface_Å": {"Sc23": [1.92, 1.98, 1.99, 1.99, 1.99]}, "bader_charges_e": {"Sc23": 2.27}, "gap_eV": {"r²SCAN+rVV10": 5.96, "HSE06-D3(BJ)": 7.66}, "band_edges_from_the_vacuum_eV": {"r²SCAN+rVV10": {"highest_filled": -10.08, "lowest_empty": -4.12}, "HSE06-D3(BJ)": {"highest_filled": -11.18, "lowest_empty": -3.52}}, "dipole_e_Å": 0.01, "positions_Å": "Sc23 8.91 1.27 15.91; F70 8.82 1.41 13.99; F92 10.78 0.63 16.08; F97 9.55 3.12 16.28; F98 7.06 1.87 16.30; F99 8.31 -0.61 16.11"}, {"state": "the surface with 2 tfac on its Sc atom and 2 F fewer", "formula": "Sc₃₀C₁₀H₈O₄F₉₄", "other_starts_relaxed_by_dft_lie_higher_by_eV": [0.06, 0.09, 0.21, 0.29], "bonded_neighbours_Å": {"Sc23": "F70 2.01, F92 2.01, F97 2.01, F98 2.03, O128 2.05, O133 2.42"}, "bonds_that_tie_it_to_the_surface_Å": {"Sc23": [2.01, 2.01, 2.01, 2.03]}, "ligands'_bonds_to_metal_atoms_Å": ["tfac: O119–Sc24 2.03, F124–Sc21 2.34, O128–Sc23 2.05", "tfac: O133–Sc23 2.42, O133–Sc26 2.21, O142–Sc25 2.07"], "rise_from_its_starting_place_Å": 0.14, "bader_charges_e": {"Sc23": 2.27, "O119": -1.24, "O128": -1.26, "O133": -1.28, "O142": -1.26, "sum over the ligands": -1.4}, "gap_eV": {"r²SCAN+rVV10": 3.29, "HSE06-D3(BJ)": 4.13}, "dipole_e_Å": 1.44}, {"state": "the surface with 3 tfac on its Sc atom and 3 F fewer", "formula": "Sc₃₀C₁₅H₁₂O₆F₉₆", "other_starts_relaxed_by_dft_lie_higher_by_eV": [0.11, 0.15, 0.74, 0.82, 0.93], "bonded_neighbours_Å": {"Sc23": "F96 2.00, F91 2.02, O141 2.06, O155 2.08, O132 2.10, O127 2.26"}, "bonds_that_tie_it_to_the_surface_Å": {"Sc23": [2.0, 2.02]}, "ligands'_bonds_to_metal_atoms_Å": ["tfac: O118–Sc27 2.45, O118–Sc30 2.27, F122–Sc27 2.47, O127–Sc23 2.26, O127–Sc30 2.33", "tfac: O132–Sc23 2.10, O141–Sc23 2.06", "tfac: O146–Sc24 2.03, F151–Sc25 2.38, O155–Sc23 2.08"], "rise_from_its_starting_place_Å": 1.98, "bader_charges_e": {"Sc23": 2.21, "O118": -1.24, "O127": -1.28, "O132": -1.24, "O141": -1.24, "O146": -1.25, "O155": -1.26, "sum over the ligands": -2.1}, "gap_eV": {"r²SCAN+rVV10": 2.9, "HSE06-D3(BJ)": 3.71}, "band_edges_from_the_vacuum_eV": {"r²SCAN+rVV10": {"highest_filled": -6.56, "lowest_empty": -3.66}, "HSE06-D3(BJ)": {"highest_filled": -7.04, "lowest_empty": -3.33}}, "dipole_e_Å": 1.55, "positions_Å": "Sc23 9.88 -0.39 17.89; Sc24 7.51 -2.61 16.18; Sc25 6.35 -6.41 15.93; Sc27 16.35 -1.28 15.91; Sc30 12.88 -0.23 16.14; F91 10.83 0.03 16.16; F96 8.28 -0.85 16.77; O118 14.65 -0.58 17.52; C119 14.87 -0.16 18.70; C120 16.28 -0.45 19.24; F121 16.24 -1.40 20.17; F122 17.08 -0.90 18.24; F123 16.85 0.63 19.77; C124 14.00 0.48 19.56; C125 12.62 0.59 19.33; C126 11.75 1.26 20.35; O127 12.05 0.13 18.28; H128 14.39 0.84 20.50; H129 11.26 2.12 19.87; H130 10.96 0.58 20.67; H131 12.31 1.60 21.21; O132 8.99 -0.67 19.77; C133 7.99 -0.05 20.26; C134 7.29 -0.83 21.37; F135 6.31 -0.14 21.97; F136 6.75 -1.96 20.87; F137 8.17 -1.20 22.32; C138 7.53 1.19 19.90; C139 8.16 1.96 18.90; C140 7.76 3.37 18.70; O141 9.12 1.50 18.20; H142 6.67 1.61 20.41; H143 8.52 4.02 19.16; H144 6.78 3.57 19.13; H145 7.77 3.61 17.64; O146 7.62 -3.22 18.12; C147 8.07 -4.08 18.93; C148 7.03 -5.15 19.30; F149 5.84 -4.63 19.51; F150 7.36 -5.91 20.33; F151 6.88 -6.03 18.22; C152 9.33 -4.17 19.48; C153 10.42 -3.32 19.16; C154 11.75 -3.61 19.78; O155 10.35 -2.36 18.35; H156 9.52 -4.99 20.15; H157 11.66 -4.07 20.76; H158 12.35 -2.70 19.83; H159 12.29 -4.32 19.14"}, {"state": "Htfac", "formula": "C₅H₅O₂F₃", "bonded_neighbours_Å": {"H1": "O11 1.02"}, "bader_charges_e": {"H1": 0.65, "O11": -1.19}}, {"state": "HF", "formula": "HF", "bonded_neighbours_Å": {"H1": "F2 0.92"}, "bader_charges_e": {"H1": 0.72, "F2": -0.72}}, {"state": "the surface without its Sc atom and 3 F", "formula": "Sc₂₉F₈₇", "other_starts_relaxed_by_dft_lie_higher_by_eV": [0.4, 0.5, 0.62, 0.79], "bonded_neighbours_Å": {"Sc13": "F39 1.91, F69 2.00, F68 2.00, F70 2.00, F61 2.01", "Sc25": "F100 1.99, F109 2.03, F77 2.04, F90 2.04, F99 2.08, F101 2.21", "Sc23": "F97 2.00, F108 2.01, F95 2.02, F71 2.03, F92 2.11, F96 2.16", "Sc24": "F74 1.98, F98 2.00, F94 2.00, F108 2.13, F97 2.13, F99 2.14", "Sc28": "F86 2.00, F105 2.01, F106 2.03, F89 2.04, F109 2.11, F100 2.14", "F95": "Sc23 2.02, Sc22 2.11", "F90": "Sc25 2.04, Sc29 2.09"}, "gap_eV": {"r²SCAN+rVV10": 5.6, "HSE06-D3(BJ)": 7.32}, "dipole_e_Å": 0.18, "positions_Å": "Sc13 8.92 1.25 11.89; Sc23 7.74 -3.77 15.88; Sc24 6.18 -6.68 15.83; Sc25 3.96 2.60 15.89; Sc28 1.01 4.07 15.81; F90 2.55 1.25 15.30; F95 9.05 -5.18 15.27"}, {"state": "Sc(tfac)₃", "formula": "ScC₁₅H₁₂O₆F₉", "bonded_neighbours_Å": {"Sc1": "O11 2.08, O25 2.08, O39 2.08, O30 2.09, O16 2.10, O2 2.10"}, "bader_charges_e": {"Sc1": 2.18, "O2": -1.23, "O11": -1.24, "O16": -1.23, "O25": -1.25, "O30": -1.23, "O39": -1.25}, "homo_lumo_gap_eV": {"r²SCAN+rVV10": 3.28, "HSE06-D3(BJ)": 4.12}, "positions_Å": "Sc1 11.47 10.33 11.62; O2 11.74 10.65 13.68; C3 12.50 10.06 14.49; C4 12.25 10.46 15.95; F5 12.45 11.78 16.11; F6 13.04 9.82 16.82; F7 10.98 10.19 16.29; C8 13.50 9.14 14.21; C9 13.83 8.78 12.89; C10 14.95 7.82 12.63; O11 13.22 9.23 11.88; H12 14.07 8.72 15.03; H13 15.45 7.50 13.54; H14 15.66 8.29 11.95; H15 14.54 6.95 12.11; O16 10.38 8.57 11.94; C17 9.16 8.40 12.23; C18 8.81 6.93 12.50; F19 9.55 6.46 13.52; F20 7.52 6.75 12.81; F21 9.08 6.18 11.42; C22 8.17 9.36 12.32; C23 8.43 10.72 12.06; C24 7.32 11.72 12.15; O25 9.57 11.17 11.75; H26 7.17 9.05 12.58; H27 6.36 11.26 12.38; H28 7.25 12.26 11.20; H29 7.57 12.45 12.92; O30 11.48 10.08 9.54; C31 11.87 10.84 8.61; C32 11.67 10.23 7.21; F33 12.09 11.04 6.23; F34 10.37 9.98 7.00; F35 12.33 9.07 7.11; C36 12.44 12.09 8.73; C37 12.65 12.70 9.98; C38 13.26 14.07 10.06; O39 12.35 12.14 11.08; H40 12.72 12.63 7.83; H41 12.56 14.73 10.57; H42 13.50 14.47 9.08; H43 14.15 14.02 10.68"}, {"state": "ScF₃", "formula": "ScF₃", "bonded_neighbours_Å": {"Sc1": "F3 1.84, F4 1.84, F2 1.84"}, "bader_charges_e": {"Sc1": 2.16, "F4": -0.72}}, {"state": "the surface without its Sc atom and 3 F, with its other metal atoms free to change sites", "formula": "Sc₂₉F₈₇", "other_starts_relaxed_by_dft_lie_higher_by_eV": [0.77, 0.79, 0.99, 1.0, 1.0, 1.1, 1.26], "bonded_neighbours_Å": {"Sc29": "F69 1.92, F96 1.96, F97 2.02, F91 2.02, F95 2.12", "F95": "Sc22 2.11, Sc29 2.12", "F69": "Sc29 1.92, Sc13 2.10", "F97": "Sc29 2.02, Sc23 2.17", "F96": "Sc29 1.96, Sc25 2.12", "F91": "Sc29 2.02, Sc26 2.12", "Sc26": "F81 1.95, F103 2.03, F104 2.04, F98 2.08, F109 2.09, F91 2.12", "Sc21": "F63 1.96, F105 2.04, F93 2.07, F107 2.10, F108 2.10, F92 2.10"}, "gap_eV": {"r²SCAN+rVV10": 5.53, "HSE06-D3(BJ)": 7.13}, "dipole_e_Å": 1.14}]}, "notes_on_the_results": {"doubts": ["In the surface with 2 tfac on its Sc atom and 2 F fewer the ligands come within 2.7 Å of their periodic images, so its energy is that of a crowded layer.", "In the surface with 3 tfac on its Sc atom and 3 F fewer the ligands come within 2.8 Å of their periodic images, so its energy is that of a crowded layer.", "In the surface with 3 tfac on its Sc atom and 3 F fewer, 3 atoms that lay over 6 Å from the site have moved by over 0.9 Å, so its energy includes a wider rearrangement, and may depend on the cell.", "In the surface without its Sc atom and 3 F, 3 atoms that lay over 6 Å from the site have moved by over 0.9 Å, so its energy includes a wider rearrangement, and may depend on the cell.", "Against the bulk crystal the vacancy costs 1.28 eV in r²SCAN+rVV10 but 1.83 in HSE06-D3(BJ), so its form may be peculiar to the former."]}, "run_times": ["r²SCAN+rVV10 relaxation in our DFT code, with the learned potential PET-MAD choosing the steps, 27 runs (116 to 159 atoms): 44 to 811 s each on 16 vCPUs (AMD EPYC, AMD EPYC 9755, Intel Xeon, Intel Xeon 6975P-C).", "r²SCAN+rVV10 single point in our DFT code, with a search for lower electronic states, 27 runs (116 to 159 atoms): 87 to 780 s each on 16 vCPUs (AMD EPYC, AMD EPYC 9755, Intel Xeon).", "search for low forms with the learned potential PET-MAD and D3(BJ), 8 runs (116 to 159 atoms): 1,313 to 7,582 s each on 16 vCPUs (AMD EPYC, Intel Xeon).", "search for low forms with the learned potential PET-MAD and D3(BJ), 3 runs (116 to 120 atoms): 1,536 to 3,007 s each on 32 vCPUs (AMD EPYC).", "rev-vdW-DF2 single point in our DFT code, with a search for lower electronic states, 5 runs (116 to 159 atoms): 55 to 184 s each on 16 vCPUs (AMD EPYC, AMD EPYC 9755).", "RPBE single point in our DFT code, with a search for lower electronic states, 5 runs (116 to 159 atoms): 38 to 115 s each on 16 vCPUs (AMD EPYC, AMD EPYC 9755).", "HSE06-D3(BJ) single point in our DFT code, with a search for lower electronic states, 5 runs (116 to 159 atoms): 18 to 30 s each on one H100.", "ωB97M-V single point in our DFT code, with a search for lower electronic states (120 atoms): 54 s on one H200.", "ωB97M-V single point in our DFT code, with a search for lower electronic states, 4 runs (116 to 159 atoms): 52 to 62 s each on one H100.", "search for a molecule's low forms with the learned potential OrbMol-v2, 4 runs (2 to 43 atoms): 13 to 478 s each on 8 vCPUs (AMD EPYC).", "r²SCAN+rVV10 relaxation of a molecule in our DFT code, with the learned potential OrbMol-v2 choosing the steps, 4 runs (2 to 43 atoms): 12 to 276 s each on 16 vCPUs (AMD EPYC, Intel Xeon).", "r²SCAN+rVV10 single point of a molecule in our DFT code, with a search for lower electronic states, 2 runs (15 to 43 atoms): 43 to 227 s each on 16 vCPUs (AMD EPYC, AMD EPYC 9755).", "rev-vdW-DF2 single point of a molecule in our DFT code, with a search for lower electronic states, 2 runs (15 to 43 atoms): 20 to 251 s each on 16 vCPUs (AMD EPYC, Intel Xeon).", "RPBE single point of a molecule in our DFT code, with a search for lower electronic states, 2 runs (15 to 43 atoms): 10 to 39 s each on 16 vCPUs (AMD EPYC).", "HSE06-D3(BJ) single point of a molecule in our DFT code, with a search for lower electronic states (15 atoms): 19 s on one H200.", "ωB97M-V single point of a molecule in our DFT code, with a search for lower electronic states (15 atoms): 22 s on one H200.", "r²SCAN+rVV10 single point of a molecule in our DFT code, with a search for lower electronic states, 2 runs (2 to 4 atoms): 32 to 37 s each on 8 vCPUs (AMD EPYC).", "rev-vdW-DF2 single point of a molecule in our DFT code, with a search for lower electronic states, 2 runs (2 to 4 atoms): 18 to 20 s each on 8 vCPUs (AMD EPYC).", "RPBE single point of a molecule in our DFT code, with a search for lower electronic states, 2 runs (2 to 4 atoms): 9 s each on 8 vCPUs (AMD EPYC).", "HSE06-D3(BJ) single point of a molecule in our DFT code, with a search for lower electronic states, 2 runs (2 to 4 atoms): 19 to 24 s each on 8 vCPUs (AMD EPYC).", "ωB97M-V single point of a molecule in our DFT code, with a search for lower electronic states, 2 runs (2 to 4 atoms): 60 to 66 s each on 8 vCPUs (AMD EPYC).", "HSE06-D3(BJ) single point of a molecule in our DFT code, with a search for lower electronic states (43 atoms): 229 s on 16 vCPUs (AMD EPYC).", "a run of our DFT code that needed more memory (43 atoms): 203 s on 16 vCPUs (Intel Xeon).", "ωB97M-V single point of a molecule in our DFT code, with a search for lower electronic states (43 atoms): 428 s on 32 vCPUs (AMD EPYC).", "r²SCAN+rVV10 single point of the bulk crystal in our DFT code, with a search for lower electronic states (4 atoms): 5 s on 16 vCPUs (AMD EPYC).", "rev-vdW-DF2 single point of the bulk crystal in our DFT code, with a search for lower electronic states (4 atoms): 4 s on 16 vCPUs (AMD EPYC).", "RPBE single point of the bulk crystal in our DFT code, with a search for lower electronic states (4 atoms): 5 s on 16 vCPUs (AMD EPYC).", "HSE06-D3(BJ) single point of the bulk crystal in our DFT code, with a search for lower electronic states (4 atoms): 13 s on one H200.", "ωB97M-V single point of the bulk crystal in our DFT code, with a search for lower electronic states (4 atoms): 16 s on one H200."]}